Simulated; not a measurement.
{"formula": "BaS", "space_group": "Fm-3m", "property": "the elastic constants, and the bulk, shear and Young's moduli", "method": {"name": "small strains, starting from the crystal as relaxed in rVV10", "program": "VASP 6.6.1", "run_in": "rVV10", "as_run": ["VASP strained the relaxed crystal, in rVV10."], "in_general": "The cell is strained slightly along each independent direction, its atoms are relaxed, and the elastic constants are read from the stresses, in the ground state's own method and magnetic order. The moduli are Hill's means for a dense polycrystal at 0 K. They say how a perfect crystal gives at first, and nothing of when it yields or breaks. Our DFT code, VASP or ABINIT gives the forces and stresses, and our own scripts fit the constants to them. Outside our DFT code they also relax the atoms, and they correct VASP's stress for its cutoff."}, "notes": ["VASP strained the relaxed crystal, in rVV10."], "values": {"bulk_modulus_in_GPa": 46, "shear_modulus_in_GPa": 26, "Young's_modulus_in_GPa": 65}, "structure": {"cell": {"a": 6.42}, "sites": [["Ba", "4a", 0, 0, 0], ["S", "4b", 0.5, 0.5, 0.5]], "relaxed_in": "rVV10", "starting_structure": "a measured one from the Crystallography Open Database"}, "notes_on_the_results": {"notes": ["Elastic constants in GPa (atoms relaxed under strains of about 1%): C₁₁ = 103, C₁₂ = 16.9, C₄₄ = 18.0.", "A polycrystal, by Hill's mean: bulk modulus 45.6 GPa, shear modulus 25.7 GPa, Young's modulus 65.0 GPa, Poisson's ratio 0.26."]}, "run_times": {"this_calculation": ["The learned potential PET-OMat, finite-difference Hessian to precondition DFT's relaxation, 2 runs (2 atoms): 1 s each on 4 vCPUs (AMD EPYC).", "VASP, rVV10 relaxation in a fixed cell for the elastic constants, 2 runs (2 atoms, 7×7×7 k-mesh, 1 step): 54 to 56 s each on 16 vCPUs (AMD EPYC).", "Together these used 29 vCPU-minutes."]}}